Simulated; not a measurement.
{"formula": "SrCa3Rh", "space_group": "Pm", "property": "Bader charges", "method": {"name": "r²SCAN, with Bader's analysis of the density", "program": "our DFT code", "known_error": "In our tests on over 100 crystals, our DFT code's and VASP's mean charges of an element differed by 0.01 e in the median, and by about 0.3 e at most, in perchlorates, where our DFT code's match a calculation with all the electrons."}, "notes": ["Sites are numbered by element in the order of the structure's list, and are given only where an element's atoms differ by 0.05 e or more.", "A Bader charge is not an oxidation state: in a salt it's usually smaller, and in an alloy it also counts how the atoms share the space.", "Our own script averages the atoms' charges, and gives any maximum of the density on a bond between two like atoms of a non-metal or metalloid to those atoms."], "caution": "Some of these results are doubtful; see the notes after them.", "structure": {"cell": {"a": 9.066, "b": 4.081, "c": 9.691, "beta": 101.43}, "sites": [["Sr", "1a", 0, 0, 0], ["Sr", "1b", 0.4236, 0.5, 0.1418], ["Ca", "1a", 0.2104, 0, 0.4108], ["Ca", "1a", 0.3526, 0, 0.7873], ["Ca", "1a", 0.5996, 0, 0.5195], ["Ca", "1b", 0.0165, 0.5, 0.6409], ["Ca", "1b", 0.662, 0.5, 0.8518], ["Ca", "1b", 0.8122, 0.5, 0.2464], ["Rh", "1a", 0.6539, 0, 0.0572], ["Rh", "1b", 0.3825, 0.5, 0.5869]], "relaxed_in": "r²SCAN", "starting_structure": "a calculated one from the Alexandria database"}, "values": {"mean_charges_e": null}, "ground_state": {"method": "r²SCAN", "program": "our DFT code", "energy_above_hull_meV_per_atom": 43, "magnetic_order": "ferromagnetic", "kind_of_order_is_decided_in_this_method": false}, "notes_on_the_results": {"notes": ["A run for this analysis departs from the ground state's: a moment differs by 0.25 μB. So one of the two isn't converged, or they are in different states. For that reason its figures, which follow, don't count as the crystal's values.", "Bader charges, in e, as each element's mean: Sr +0.83, Ca +0.78 and Rh −3.16.", "Where an element's atoms differ, their charges by site are: Sr1 +0.65, Sr2 +1.00, Ca1 +0.78, Ca2 +1.04, Ca3 +1.11, Ca4 −0.10, Ca5 +1.08, Ca6 +0.76, Rh1 −2.92 and Rh2 −3.41.", "The atoms' regions have mean volumes, in Å³, of: Sr 32.8, Ca 28.0 and Rh 58.9.", "The remaining notes are on the crystal's structure and ground state.", "The magnetic order is undecided, since no order with opposed spins was tried. DFT often gives a metal weak moments that the real one lacks, so this one's may not be real."]}, "run_times": {"this_property": ["Our DFT code, r²SCAN single point with Bader charges, 2 runs (10 atoms, 240 k-points, spin-polarised): 2.5 to 5.1 min each on 16 vCPUs."]}}